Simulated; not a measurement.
{"material": "amorphous Al₀.₉Ge₀.₁O₁.₅₅ on GaN", "family": "amorphous insulators on GaN and silicon carbide", "design": {"channel": "GaN", "host": "Al", "guest": "Ge", "share": 0.1, "nitrogen": 0}, "what": "band alignment of amorphous Al₀.₉Ge₀.₁O₁.₅₅ on GaN(0001)", "method": "The line-up is the mean of 10 stacks in r²SCAN, and the insulator's edges are the median of 6 vibrating cells in dielectric-dependent PBE0. All were quenched with the learned potential PET-MAD. The channel's edges are HSE06's, with spin–orbit coupling. The code is our DFT code, but for the channel's lattice and spin–orbit shift and the permittivity, which are VASP's. The interfaces are abrupt, with no interlayer. A stack has a gap if r²SCAN gives it over 0.3 eV at its one k-point. The others are averaged in, and the barriers are unsound if they are the majority. VASP is version 6.6.1, in our patched build r9 for the channel, and our patched build r10 for the permittivity. Stacks and cells of the glass are tested by their structures, with limits of our own, and those that fail are left out of the means. A stack fails if no chain of bonds leads through its insulator, if it holds a molecule of N₂, or if it partly crystallised. A cell of the glass fails for either of the last two reasons, and also counts as partly crystallised if neighbouring cations' bond-order vectors q₆ overlap by over 0.5 on average. One with a bond between two anions is also run in r²SCAN on 2×2×2 k-points, and fails unless it has a gap of at least 0.5 eV there. Any that fail several tests are counted under only one. The method's own check against measurements was made without these tests. PET-MAD gives forces in two ways, as the gradient of its energy and by a quicker direct prediction, which needn't agree with it. The glass alone was quenched with the gradient. The stacks, and the glasses in the method's own check against measurements, were quenched with the direct forces. On average, the middles of the stacks' films are 94% as dense as the glass. The optical permittivity is from r²SCAN in VASP.", "check_against_measurements": {"summary": "Barriers for holes were compared with 18 photoemission values from three groups, mostly of simple oxides on GaN. A change of insulator within one group's values was 0.63 eV off, against 1.03 eV for predicting no change, but among the metal oxides alone it was hardly better than predicting no change. Barriers for electrons failed the same check (1.6 eV off, no better than no change), and oxynitrides, the interface's own dipole and the other properties are unchecked.", "properties": {"barrier for holes": {"bar": "missed, with an error in a change of 0.63 eV, where 0.5 was allowed and predicting no change gives 1.03", "least_change_taken_as_resolved": "0.65 eV"}}, "failed": {"barrier for electrons": "an error in a change of 1.63 eV, against a bar of 0.50 and 1.60 for predicting no change"}}, "known_limit": "Against 12 measured cases on GaN and SiC, ten of this method's conduction edges were within about 0.8 eV, as often high as low. MgO's was about 3 eV too low, and that of an oxide of Al and Ti 1.5 eV too high. So a change in the barrier for electrons between insulators was no better than predicting none.", "caveats": ["By our own rule, a cell is partly crystallised if its cations' strongest Bragg peak is over half a perfect crystal's. Glassy ones have 0.15 to 0.4 of it, and some lie between.", "The hybrid's gaps of these glasses can miss those of real films by about 2 eV either way. Silica's is 9.9 eV against a measured 8.9 (Afanas'ev and Stesmans, 2000), and MgO's barriers on GaN are 2.3 eV for holes and 0.1 for electrons, against a measured 1.2 and 2.8 (Supardan and colleagues, 2019)."], "against_photoemission": "This very pair wasn't compared. In the check's Al₂O₃ on GaN, the insulator's conduction edge over the channel's valence edge is 0.13 eV above the median of 3 series of measurements (whose values span 0.8 eV), and the barrier for holes is within 0.1 eV of the median of 2 series of measurements (whose values span 0.8 eV). This design may miss by another amount.", "percent_of_stacks_with_a_gap": 100.0, "channel_gap_ev": 3.154, "values": {"electron_barrier_ev": 2.508, "hole_barrier_ev": 1.17, "insulator_gap_ev": 6.832, "density_g_cm3": 3.108, "optical_permittivity": 2.696}, "standard_errors_of_sampling": {"electron_barrier_ev": 0.177, "hole_barrier_ev": 0.163, "insulator_gap_ev": 0.143, "density_g_cm3": 0.038, "optical_permittivity": 0.027}, "tests_of_the_structures": {"stacks": {"calculated": 10, "passed": 10}, "cells_of_the_glass": {"calculated": 6, "passed": 6}}, "definitions": "The barrier for holes is the channel's valence edge less the insulator's, and that for electrons is the insulator's conduction edge less the channel's. By our own rule, the glass's valence edge passes over one filled level for every 20 anions, which in oxides usually puts it 0.2 to 0.7 eV under the highest, and with nitrogen can put it further. Its conduction edge passes over up to as many empty levels that are spread over fewer than ten atoms.", "run_times": ["r²SCAN and HSE06 on the channel's crystal in our DFT code (4 atoms): 11 s on 16 vCPUs (Intel Xeon).", "melt and quench of the insulator on the channel with PET-MAD, 10 runs (307 atoms): 1,398 to 2,765 s each on 16 vCPUs (AMD EPYC).", "r²SCAN relaxation of the stack in our DFT code, 10 runs (397 atoms): 320 to 1,260 s each on 16 vCPUs (AMD EPYC, Intel Xeon).", "melt, quench and vibrations of the glass with PET-MAD, on its energy's gradient, 6 runs (125 atoms): 3,855 to 4,158 s each on 4 vCPUs (AMD EPYC).", "r²SCAN relaxation of the glass in our DFT code, 6 runs (125 atoms): 83 to 126 s each on 16 vCPUs (AMD EPYC).", "levels of the glass in our DFT code, once with HSE06 and twice with dielectric-dependent PBE0, 6 runs (125 atoms): 163 to 224 s each on 16 vCPUs (AMD EPYC)."]}